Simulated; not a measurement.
{"formula": "RbKS", "space_group": "Pnma", "property": "point defect", "of": {"defect": "Ba on K's site"}, "method": {"name": "r²SCAN+rVV10 supercell at one k-point, searched from several starting structures in PBEsol, corrected for its size, and set against HSE06's band edges", "program": "VASP 6.6.1, with our DFT code for the band edges and the permittivity, and pydefect 0.10.1 for the correction"}, "notes": ["Charges from +1 to −1 were calculated, in a supercell of 48 atoms whose images lie 12.4 Å apart. There, at one mean-value k-point, away from Γ, VASP relaxed ten defect structures with PBEsol, and then, with r²SCAN+rVV10, the best at each charge that the defect held. A relaxation stops, often at its first step in the second functional, once it is predicted to gain under 4 meV more in the first or 8 meV in the second, and that gain is counted. One that runs out of steps may have up to 50 meV left. The size correction (after Kumagai and Oba) uses a static permittivity of 7.3 to 8.0 by axis.", "The remaining notes are on the crystal's structure and ground state.", "The gap in r²SCAN+rVV10 is typically 20 to 30% too narrow, by our tests."], "caution": "Some of these results are doubtful; see the notes after them.", "values": {"host_band_gap_eV": 3.41, "stable_charges": [1, 0], "transition_levels": [{"charges": "+1/0", "above_valence_band_eV": 3.33, "below_conduction_band_eV": 0.08, "kind": "shallow donor"}], "formation_energy_with_fermi_level_at_valence_band_top_eV": {"+1": -1.98, "0": 1.35}, "formation_energy_with_fermi_level_in_mid_gap_eV": -0.28, "growth_for_these_energies": {"favours_the_defect": "most", "chemical_potentials_from_elements_at_0_K_eV": {"Ba": -1.08, "K": 0.0}, "in_equilibrium_with": ["elemental Rb", "solid BaS from the Materials Project"]}}, "structure": {"cell": {"a": 8.135, "b": 4.977, "c": 9.38}, "sites": [["Rb", "4c", 0.0209, 0.25, 0.1821], ["K", "4c", 0.1502, 0.25, 0.576], ["S", "4c", 0.2635, 0.25, 0.8923]], "relaxed_in": "r²SCAN+rVV10", "starting_structure": "a calculated one from the Materials Project"}, "ground_state": {"method": "r²SCAN+rVV10", "program": "our DFT code", "energy_above_hull_meV_per_atom": 0, "magnetic_order": "none"}, "notes_on_the_results": {"notes": ["Aligned by the mean electrostatic potential, HSE06's valence-band top lies 0.42 eV below r²SCAN+rVV10's, and its conduction-band bottom 0.11 eV above r²SCAN+rVV10's, whose gap is 2.88 eV with the supercell's settings. Unless it is said below, a deep level stays put while those edges move, so its depth changes by that edge's shift.", "The level (+1/0) is shallow: no deeper state of its electron was found by a search that began in PBEsol, and a hydrogen-like model with a calculated band mass of 0.32 free-electron masses binds it by roughly 0.075 eV.", "At a charge of +1, it has 4 S at 3.04 Å, 4 Rb at 3.79 to 3.91 Å and 2 K at 3.89 Å, where K had 4 S at 3.11 to 3.16 Å, 4 Rb at 3.64 to 3.79 Å and 2 K at 3.77 Å.", "At a charge of −1 the extra electrons spread widely from each of the search's usual starting structures that settled in PBEsol, whose conduction band lies too low. So four distorted starting structures were relaxed again at a k-point where that band lies 0.79 eV higher. None gave a settled structure with those electrons localised in the gap. A DX centre isn't ruled out.", "With the Fermi level less than 1.98 eV above the valence-band top its energy is below zero, so it would form until it had pushed the Fermi level back.", "Only the nearest neighbours are listed, so longer bonds may be left out. HSE06 often makes so wide a gap too narrow, by a few tenths of an eV or, in the widest, by over 2 eV, so levels may lie further from one edge or both than is given, and one just inside the true gap may be missed. The edges' error also passes into the formation energies of charged states, and of those with a shallow or localised carrier.", "The remaining notes are on the crystal's structure and ground state.", "Learned potentials relaxed some other structures of this formula and put them higher, and DFT didn't calculate them, so one may still be lower."], "on_the_method": {"known_error": "Twenty donors' levels were 0.15 eV from measured ones on average, but the seven deeper than 0.1 eV were 0.4 off and the worst 1.4; formation energies were 0.5 eV off for Schottky and Frenkel pairs, nearly all in halides, and a like calculation of neutral oxygen vacancies was 0.8 eV off."}}, "run_times": {"this_property": ["Our DFT code, r²SCAN single point, 2 runs (12 atoms): 12 s (24 k-points) and 26 s (108 k-points) on 4 vCPUs (AMD EPYC).", "Our DFT code, r²SCAN single point with band energies (12 atoms, 24 k-points, bands at 54 k-points): 8 s on 16 vCPUs (AMD EPYC).", "Our DFT code, r²SCAN single point with band energies (12 atoms, 24 k-points, bands at 4 k-points): 13 s on 4 vCPUs (AMD EPYC).", "Our DFT code, HSE06 single point (12 atoms, 45 k-points): 69 s on 16 vCPUs (AMD EPYC).", "Our DFT code, r²SCAN single point with band energies (12 atoms, 54 k-points, bands at 4 k-points): 10 s on 4 vCPUs (AMD EPYC).", "Our DFT code, r²SCAN DFPT Γ-point phonons, permittivity and Born charges with their ground state (12 atoms, 54 k-points, further k-points of its own for the field's response): 37 s on 16 vCPUs (AMD EPYC).", "pydefect, finite-size charge corrections, 9 runs: 2 to 3 s each on 4 vCPUs (AMD EPYC), summing to 24 s.", "Its runs, timed or not, include those on the perfect crystal, and any on an element, but not those behind its hull of competing phases."]}}